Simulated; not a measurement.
{"formula": "Pb4Zr3TiO12", "space_group": "Cm", "property": "large polarons", "method": {"name": "r²SCAN, by Fröhlich's model and Feynman's solution of it, from the band masses, the Born charges and the vibrations at Γ", "program": "dft", "known_error": "In our tests on six simple semiconductors and halides, the electrons' coupling lay within 20% of the value that follows from measurements in five (listed by Devreese, arXiv:cond-mat/0004497) and was half of it in CuCl (whose measured phonon we took from memory), and holes, edges of d or f bands and compounds of Pb, Bi or Po weren't tested."}, "notes": ["Spin–orbit coupling is left out. Where an edge is made of the levels of Pb, other than s levels, it can change that carrier's mass severalfold, and the other values change with the mass.", "Masses are in electron masses, at the polar phonons' energy from each band edge, and α is the Fröhlich coupling. The model leaves out short-range forces, which can trap a carrier whatever its α.", "The remaining notes are on the crystal's structure and ground state.", "In a wide-gap oxide of Ti, V, Nb, Ta, Mo or W, the gap in r²SCAN is typically 0 to 15% below the measured edge of absorption, by our tests.", "With spin–orbit coupling a gap in r²SCAN is usually too narrow, so it needn't be nearer the real one than the gap without."], "values": {"electron_frohlich_coupling": 1.74, "electron_polaron_binding_meV": 108, "electron_polaron_mass_m_e": 0.7, "hole_frohlich_coupling": 2.45, "hole_polaron_binding_meV": 154, "hole_polaron_mass_m_e": 1.6, "mean_longitudinal_polar_phonon_meV": 61}, "structure": {"cell": {"a": 11.717, "b": 11.62, "c": 4.187, "beta": 91.04}, "sites": [["Pb", "2a", 0, 0, 0], ["Pb", "2a", 0.4882, 0, 0.0007], ["Pb", "4b", 0.2388, 0.2431, 0.9941], ["Zr", "2a", 0.7169, 0, 0.5518], ["Zr", "4b", 0.4684, 0.2524, 0.5506], ["Ti", "2a", 0.2217, 0, 0.5313], ["O", "2a", 0.2031, 0, 0.1003], ["O", "2a", 0.697, 0, 0.0725], ["O", "4b", 0.0772, 0.3811, 0.5991], ["O", "4b", 0.085, 0.1171, 0.6028], ["O", "4b", 0.324, 0.1224, 0.5955], ["O", "4b", 0.3277, 0.3656, 0.5997], ["O", "4b", 0.4475, 0.2468, 0.0699]], "relaxed_in": "r²SCAN", "starting_structure": "a calculated one from the Open Quantum Materials Database"}, "ground_state": {"method": "r²SCAN", "program": "dft", "energy_above_hull_meV_per_atom": 34, "magnetic_order": "none"}, "notes_on_the_results": {"notes": ["ε∞ is 5.60 and ε₀ is 54.0, and 1/ε∞ − 1/ε₀, as a mean over directions, is 0.158. The longitudinal polar modes that screen most lie between 31 and 87 meV.", "Electrons: the conductivity mass is 0.50, and α uses ⟨√m⟩² = 0.50. Summed over the polar modes, α is 1.74, and with a mean phonon of 61 meV the length √(ħ/2mω) is 11.2 Å. The polaron is bound by 108 meV, and its mass is 0.70. Another valley, 0.06 eV further from the gap, is left out.", "Holes: the conductivity mass is 0.91, and α uses ⟨√m⟩² = 1.0, over 2 bands. Summed over the polar modes, α is 2.45, and with a mean phonon of 61 meV the length √(ħ/2mω) is 7.9 Å. The polaron is bound by 154 meV, and its mass is 1.6. The bands' mixing, which is left out, would make the polaron heavier. By direction and band, the masses run from about 0.40 to 2.1 or more, so one mass stands for them only roughly. Another valley, 0.11 eV further from the gap, is left out."]}, "run_times": {"this_property": ["r²SCAN DFPT Γ-point phonons, permittivity and Born charges with their ground state (20 atoms, 40 k-points, further k-points of its own for the field's response): 85 s on 16 vCPUs (AMD EPYC).", "r²SCAN single point with band energies, 4 runs (20 atoms, 40 k-points): from 10 s (bands at 32 k-points) to 20 s (bands at 105 k-points) on 16 vCPUs (AMD EPYC), summing to 53 s.", "r²SCAN single point with band energies, 3 runs (20 atoms, 40 k-points): from 17 s (bands at 1 k-point) to 24 s (bands at 17 k-points) on 4 vCPUs (AMD EPYC), summing to 65 s.", "Together these used 41 vCPU-minutes."]}}